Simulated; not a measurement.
{"formula": "SrIn3Ga2", "space_group": "Immm", "property": "Bader charges", "method": {"name": "r²SCAN, with Bader's analysis of the density", "program": "our DFT code", "known_error": "In our tests on over 100 crystals, our DFT code's and VASP's mean charges of an element differed by 0.01 e in the median, and by about 0.3 e at most, in perchlorates, where our DFT code's match a calculation with all the electrons."}, "notes": ["Sites are numbered by element in the order of the structure's list, and are given only where an element's atoms differ by 0.05 e or more.", "A Bader charge is not an oxidation state: in a salt it's usually smaller, and in an alloy it also counts how the atoms share the space.", "Our own script averages the atoms' charges, and gives any maximum of the density on a bond between two like atoms of a non-metal or metalloid to those atoms.", "Electrons between the atoms, as in an electride, count as an atom's unless the density has a maximum there."], "values": {"mean_charges_e": {"Sr": 1.32, "In": -0.12, "Ga": -0.48}, "charges_of_unlike_sites_e": {"In1": -0.05, "In2": -0.16, "Ga1": -0.55, "Ga2": -0.4}, "mean_basin_volumes_Å3": {"Sr": 19.7, "In": 28.1, "Ga": 24.1}}, "structure": {"cell": {"a": 4.626, "b": 8.514, "c": 15.458}, "sites": [["Sr", "4i", 0, 0, 0.1372], ["In", "4g", 0, 0.3341, 0], ["In", "8l", 0, 0.207, 0.3296], ["Ga", "4h", 0, 0.3486, 0.5], ["Ga", "4j", 0.5, 0, 0.3056]], "relaxed_in": "r²SCAN", "starting_structure": "a calculated one from the Alexandria database"}, "ground_state": {"method": "r²SCAN", "program": "our DFT code", "energy_above_hull_meV_per_atom": 90, "magnetic_order": "none"}, "run_times": {"this_property": ["Our DFT code, r²SCAN single point with Bader charges (12 atoms, 288 k-points): 8 s on 16 vCPUs (AMD EPYC)."]}}